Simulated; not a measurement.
{"material": "amorphous SiO₂/largely crystalline HfO₂ with an oxide layer of W", "family": "dipole layers between amorphous silica and largely crystalline hafnia", "design": {"dopant": "W", "codopant": null, "share": 50}, "added_cations_1e14_per_cm2": {"W": 7.26}, "method": "Learned potentials made this structure. NEP89 quenched the two films, and PET-MAD relaxed them, and then, with every mass set to 25 u, melted the middle of the stack at 5000 K, held it at 3200 K for 4.5 ps, cooled it to 1400 K in 9 ps and then to 100 K, and relaxed it. r²SCAN at 500 eV (PAW, Γ point, dipole correction) then relaxed it for up to 12 steps, towards 0.12 eV/Å. Atoms tagged 0 stayed where the potentials put them, and those tagged 2 moved as one body. The undoped stacks' and crystalline oxides' values were calculated beforehand in the DFT code, with the same PAW files. A threshold shift is the vacuum step of a blank, which is the same stack with a layer of HfO₂, less this stack's.", "check_against_measurements": "This method missed its check: for six elements, differences between mean shifts were 0.32 V off, where 0.25 was allowed and predicting no change gives 0.44. That supports a large change's direction, and not its size. The other quantities are unchecked. No measured shift was compared for W.", "limits": "There is no silicon channel, gate metal or fixed charge, and the layer was put at the interface by hand. The potentials have no explicit long-range electrostatics. PET-MAD's energies favour large dipoles more than r²SCAN's do, so it probably exaggerates differences between layers. The slab's free faces can set its gap. The melt's height is fixed by an assumed volume for each oxide, which the added thickness mostly repeats.", "note": "This is one small glass. Its step scatters from glass to glass by 0.6 to 1.2 V, depending on the layer, so only the mean of many is a prediction. A state's shares are as the DFT code divides it among the atoms, and another division would give other shares.", "zero_of_the_shifts": "The blank only adds HfO₂ to HfO₂, which should shift nothing, yet its vacuum step lies 0.26 ± 0.05 V from that of the stack with no layer, for an unknown cause. So the zero of these shifts is unsure by about that much, and those from the blank were mostly more negative than the measured ones. This layer's mean shift is negative from the blank and positive from the stack with no layer, so the calculation doesn't show which way it moves a threshold.", "threshold_shift_of_all_cells_V": {"mean": -0.239, "standard_error": 0.08, "cells": 127, "mean_from_the_stack_with_no_layer": 0.022}, "r2SCAN": {"vacuum_step_hafnia_less_silica_eV": -1.618, "slab_gap_eV": 2.921, "highest_filled_state_shares": {"O": 0.95, "Si": 0.0, "Hf": 0.05, "W": 0.0}, "lowest_empty_state_shares": {"O": 0.39, "Si": 0.01, "Hf": 0.04, "W": 0.56}, "threshold_shift_V": 0.125, "largest_force_left_eV_per_angstrom": 0.104, "dopants": {"W": {"effective_coordination_number": 4.48, "oxygen_bond_angstrom": 1.839, "share_of_its_oxygens_on_Si": 0.12, "share_of_its_oxygens_on_Hf": 0.62}}, "Si_O_Si_bridges": 46, "oxygens_on_one_Si": 4, "O_O_bonds": 0}, "HSE06_on_that_structure": {"vacuum_step_hafnia_less_silica_eV": -1.732, "slab_gap_eV": 3.98}, "structure_from_the_learned_potentials": {"cell_angstrom": [10.5, 10.5, 31.0], "elements": "O Si Si O O Si Si O O Si O O Si O O O O O Si O O O O O O O O O Si O O Si O O O Si Si O O O Si O O O Si O O Si O O Si Si Si O Si O O O O Si O O Si Si Si O Si Si O O O O Hf Hf O Hf Hf O O O Hf Hf O O O O O O O O O O Hf O O O Hf Hf Hf O O O O O O Hf O Hf O O O O O O O O O Hf Hf Hf O O O Hf O O O Hf O O Hf Hf Hf O O Hf O O Hf O O Hf O Hf O O O O W W W O O O O O O O W O W O O O O O O O O W O O W W O O", "tags": "10001011111010010011000010101010111011110000100001011100011010100010011012111211221212221212222112122111222112121122222121111112121121222211112211111111111111111111111111111111", "positions_angstrom": [[0.143, 10.468, 10.225], [2.773, 7.508, 6.228], [5.548, 6.995, 7.032], [3.584, 1.217, 7.973], [2.742, 1.738, 10.304], [3.217, 6.475, 8.738], [0.032, 4.847, 10.671], [2.737, 2.776, 12.647], [4.354, 10.152, 10.236], [4.792, 9.952, 11.814], [8.281, 2.523, 9.328], [2.497, 7.604, 7.827], [2.529, 1.243, 13.21], [8.548, 8.969, 6.07], [0.393, 4.509, 6.806], [1.108, 8.671, 11.975], [6.854, 7.806, 7.544], [10.115, 5.268, 9.169], [3.999, 1.082, 9.525], [3.086, 7.338, 18.88], [9.142, 8.653, 8.64], [6.147, 5.694, 6.27], [2.276, 0.732, 5.84], [8.913, 0.657, 7.607], [1.316, 3.874, 10.694], [10.33, 0.14, 5.462], [1.098, 0.657, 12.674], [8.212, 4.478, 7.514], [0.241, 10.076, 11.818], [4.796, 1.503, 5.69], [9.245, 4.097, 11.305], [2.027, 4.667, 6.76], [2.804, 6.822, 10.313], [9.121, 10.097, 12.19], [5.31, 1.987, 9.862], [0.05, 9.358, 9.06], [5.389, 3.61, 9.729], [3.827, 0.405, 12.711], [6.371, 10.228, 12.097], [4.507, 8.418, 12.291], [6.69, 4.342, 6.971], [7.545, 0.778, 5.346], [4.416, 7.71, 6.075], [2.776, 3.269, 6.35], [7.781, 0.312, 11.527], [5.593, 3.934, 8.113], [2.401, 5.958, 5.792], [9.656, 5.201, 7.622], [9.346, 6.672, 7.011], [7.846, 1.915, 11.812], [8.824, 0.057, 6.075], [2.709, 3.18, 11.048], [1.363, 7.416, 10.912], [0.739, 8.019, 9.588], [1.202, 10.078, 6.168], [2.55, 5.073, 8.248], [4.798, 6.534, 8.392], [0.474, 6.182, 11.475], [3.989, 4.069, 10.472], [6.364, 1.635, 6.103], [6.675, 4.086, 10.589], [6.475, 1.238, 7.686], [8.019, 3.178, 10.808], [3.366, 1.736, 6.457], [7.773, 1.135, 8.669], [0.888, 9.844, 7.758], [4.159, 7.779, 13.726], [8.456, 7.984, 7.336], [6.737, 3.186, 5.858], [5.281, 2.964, 15.336], [7.652, 0.096, 9.907], [1.851, 8.677, 5.574], [2.952, 2.715, 19.209], [4.593, 2.23, 25.228], [2.862, 10.049, 16.991], [7.525, 4.69, 18.108], [0.972, 7.978, 21.609], [2.842, 1.082, 25.652], [9.96, 2.306, 21.178], [6.099, 9.708, 21.996], [2.84, 10.148, 24.124], [6.345, 10.146, 24.123], [4.585, 9.43, 19.84], [4.592, 3.483, 23.646], [6.368, 6.139, 18.72], [6.345, 8.774, 25.593], [9.843, 8.772, 25.604], [8.104, 8.735, 23.641], [5.278, 6.763, 14.328], [2.84, 6.334, 25.653], [5.137, 7.24, 20.849], [4.593, 0.759, 23.837], [9.84, 4.893, 24.129], [8.092, 6.011, 23.833], [6.344, 1.081, 25.651], [3.013, 10.091, 21.959], [8.043, 9.951, 21.169], [4.592, 7.481, 25.225], [6.161, 8.037, 19.111], [1.084, 8.735, 23.641], [8.095, 3.485, 23.644], [9.97, 10.085, 21.932], [9.74, 7.308, 22.069], [7.284, 1.348, 21.13], [1.092, 0.762, 23.836], [2.839, 4.894, 24.131], [4.591, 6.008, 23.838], [8.129, 3.148, 21.553], [7.352, 3.375, 19.67], [6.344, 3.523, 25.599], [2.793, 4.757, 22.003], [8.095, 0.762, 23.833], [2.778, 2.701, 17.099], [9.654, 4.684, 22.006], [1.091, 3.484, 23.649], [2.838, 8.774, 25.593], [6.342, 6.333, 25.652], [8.095, 2.229, 25.226], [6.342, 4.895, 24.128], [8.297, 6.258, 21.311], [4.594, 8.733, 23.641], [3.704, 4.485, 19.33], [2.984, 7.611, 21.868], [6.382, 1.586, 19.172], [9.409, 4.724, 17.266], [6.941, 2.713, 17.427], [2.006, 2.198, 20.956], [8.094, 7.481, 25.224], [1.17, 9.209, 20.011], [9.838, 3.521, 25.602], [1.731, 8.47, 18.098], [0.624, 0.734, 20.534], [1.089, 7.482, 25.225], [1.226, 6.104, 20.553], [9.839, 6.329, 25.653], [9.843, 10.143, 24.126], [9.842, 1.078, 25.654], [1.09, 6.01, 23.837], [3.407, 6.055, 20.449], [10.487, 9.651, 17.26], [1.501, 1.083, 18.603], [1.018, 3.987, 21.452], [2.842, 3.524, 25.604], [1.092, 2.228, 25.231], [7.039, 10.111, 19.191], [1.479, 5.225, 17.088], [5.375, 8.555, 17.177], [2.76, 6.969, 13.76], [5.469, 4.94, 14.858], [2.028, 6.048, 15.29], [8.802, 9.833, 17.861], [6.198, 4.444, 13.406], [3.563, 4.941, 15.216], [1.834, 7.604, 16.206], [0.897, 3.896, 19.335], [2.472, 1.156, 14.866], [0.613, 5.498, 14.538], [8.964, 5.502, 19.55], [1.76, 1.317, 16.657], [4.034, 8.981, 14.824], [4.388, 8.952, 21.549], [0.206, 1.88, 16.278], [4.595, 1.842, 19.743], [5.86, 0.199, 15.075], [5.266, 0.785, 17.377], [8.002, 0.427, 16.741], [9.368, 0.126, 19.502], [7.854, 2.282, 14.734], [0.203, 7.157, 18.309], [0.192, 5.343, 18.367], [8.039, 8.242, 17.784], [6.934, 4.868, 21.889], [6.607, 1.816, 15.77], [4.652, 9.894, 16.327], [7.68, 8.048, 20.518], [6.684, 5.107, 16.163]]}, "structure_after_r2SCAN": {"cell_angstrom": [10.5, 10.5, 31.0], "elements": "O Si Si O O Si Si O O Si O O Si O O O O O Si O O O O O O O O O Si O O Si O O O Si Si O O O Si O O O Si O O Si O O Si Si Si O Si O O O O Si O O Si Si Si O Si Si O O O O Hf Hf O Hf Hf O O O Hf Hf O O O O O O O O O O Hf O O O Hf Hf Hf O O O O O O Hf O Hf O O O O O O O O O Hf Hf Hf O O O Hf O O O Hf O O Hf Hf Hf O O Hf O O Hf O O Hf O Hf O O O O W W W O O O O O O O W O W O O O O O O O O W O O W W O O", "tags": "10001011111010010011000010101010111011110000100001011100011010100010011012111211221212221212222112122111222112121122222121111112121121222211112211111111111111111111111111111111", "positions_angstrom": [[0.131, 10.469, 10.216], [2.773, 7.508, 6.228], [5.548, 6.995, 7.032], [3.584, 1.217, 7.973], [2.74, 1.737, 10.286], [3.217, 6.475, 8.738], [0.034, 4.847, 10.667], [2.756, 2.742, 12.624], [4.366, 10.145, 10.17], [4.818, 9.954, 11.736], [8.285, 2.523, 9.324], [2.497, 7.604, 7.827], [2.509, 1.2, 13.128], [8.548, 8.969, 6.07], [0.393, 4.509, 6.806], [1.089, 8.666, 11.973], [6.854, 7.806, 7.544], [10.115, 5.268, 9.169], [4.001, 1.088, 9.51], [3.751, 7.458, 18.683], [9.142, 8.653, 8.64], [6.147, 5.694, 6.27], [2.276, 0.732, 5.84], [8.913, 0.657, 7.607], [1.311, 3.865, 10.694], [10.33, 0.14, 5.462], [1.061, 0.667, 12.62], [8.212, 4.478, 7.514], [0.214, 10.061, 11.801], [4.796, 1.503, 5.69], [9.243, 4.113, 11.299], [2.027, 4.667, 6.76], [2.804, 6.823, 10.312], [9.099, 10.087, 12.177], [5.308, 1.99, 9.867], [0.05, 9.358, 9.06], [5.386, 3.611, 9.722], [3.78, 0.321, 12.64], [6.356, 10.321, 12.078], [4.689, 8.394, 12.151], [6.69, 4.342, 6.971], [7.545, 0.778, 5.346], [4.416, 7.71, 6.075], [2.776, 3.269, 6.35], [7.781, 0.337, 11.512], [5.593, 3.934, 8.113], [2.401, 5.958, 5.792], [9.656, 5.201, 7.622], [9.346, 6.672, 7.011], [7.867, 1.933, 11.797], [8.824, 0.057, 6.075], [2.708, 3.176, 11.034], [1.365, 7.414, 10.909], [0.74, 8.02, 9.588], [1.202, 10.078, 6.168], [2.55, 5.073, 8.248], [4.798, 6.534, 8.392], [0.482, 6.177, 11.474], [3.987, 4.067, 10.466], [6.364, 1.635, 6.103], [6.675, 4.09, 10.566], [6.475, 1.238, 7.686], [8.022, 3.197, 10.795], [3.366, 1.736, 6.457], [7.773, 1.135, 8.669], [0.888, 9.844, 7.758], [4.547, 7.792, 13.63], [8.456, 7.984, 7.336], [6.737, 3.186, 5.858], [5.793, 3.073, 15.24], [7.652, 0.097, 9.899], [1.851, 8.677, 5.574], [3.518, 2.798, 18.96], [5.212, 2.332, 25.024], [3.527, 10.141, 16.924], [8.16, 4.795, 17.91], [1.57, 8.087, 21.436], [3.461, 1.184, 25.449], [10.597, 2.37, 21.048], [6.714, 9.805, 21.788], [3.459, 10.25, 23.921], [6.965, 10.248, 23.92], [5.2, 9.565, 19.649], [5.212, 3.585, 23.443], [7.032, 6.271, 18.527], [6.964, 8.876, 25.39], [10.462, 8.874, 25.401], [8.723, 8.837, 23.438], [5.73, 6.806, 14.133], [3.46, 6.436, 25.45], [5.756, 7.36, 20.645], [5.212, 0.861, 23.634], [10.46, 4.995, 23.926], [8.712, 6.113, 23.63], [6.963, 1.183, 25.448], [3.608, 10.202, 21.748], [8.666, 10.047, 20.955], [5.212, 7.583, 25.021], [6.787, 8.149, 18.922], [1.704, 8.837, 23.438], [8.714, 3.587, 23.441], [10.59, 10.125, 21.749], [10.366, 7.377, 21.902], [7.902, 1.44, 20.929], [1.711, 0.864, 23.632], [3.458, 4.996, 23.928], [5.21, 6.11, 23.635], [8.758, 3.234, 21.356], [8.006, 3.474, 19.478], [6.963, 3.625, 25.396], [3.395, 4.9, 21.8], [8.714, 0.864, 23.629], [3.257, 2.559, 16.902], [10.266, 4.77, 21.816], [1.711, 3.586, 23.445], [3.458, 8.876, 25.389], [6.962, 6.435, 25.448], [8.714, 2.331, 25.023], [6.962, 4.997, 23.925], [8.878, 6.368, 21.188], [5.213, 8.835, 23.438], [4.234, 4.588, 19.086], [3.581, 7.713, 21.637], [6.993, 1.696, 18.977], [10.027, 4.96, 17.152], [7.531, 2.835, 17.247], [2.67, 2.314, 20.789], [8.713, 7.583, 25.021], [1.789, 9.293, 19.841], [10.458, 3.623, 25.399], [2.394, 8.595, 17.938], [1.298, 0.827, 20.432], [1.708, 7.584, 25.022], [1.812, 6.182, 20.279], [10.459, 6.431, 25.45], [10.462, 10.245, 23.923], [10.462, 1.18, 25.45], [1.709, 6.112, 23.634], [4.025, 6.144, 20.228], [11.224, 10.033, 16.982], [2.016, 1.172, 18.552], [1.641, 4.059, 21.266], [3.462, 3.626, 25.4], [1.711, 2.33, 25.027], [7.696, 10.204, 18.977], [2.117, 5.347, 17.086], [6.041, 8.633, 16.99], [3.163, 6.972, 13.704], [6.001, 5.025, 14.733], [2.536, 6.06, 15.274], [9.479, 10.011, 17.656], [6.713, 4.498, 13.289], [4.106, 5.009, 15.171], [2.352, 7.686, 16.092], [1.46, 3.964, 19.18], [2.44, 1.073, 14.772], [1.124, 5.433, 14.578], [9.566, 5.626, 19.448], [1.963, 1.346, 16.58], [4.561, 9.006, 14.726], [4.994, 9.06, 21.346], [0.554, 2.268, 16.424], [5.212, 2.007, 19.501], [6.317, 0.343, 14.883], [5.949, 0.836, 17.224], [8.589, 0.543, 16.55], [10.012, 0.212, 19.33], [8.357, 2.353, 14.554], [0.808, 7.341, 18.169], [0.792, 5.53, 18.337], [8.816, 8.398, 17.586], [7.521, 4.949, 21.713], [7.116, 1.913, 15.614], [5.227, 9.963, 16.19], [8.294, 8.145, 20.338], [7.244, 5.218, 16.006]]}, "run_times": ["melt and quench of 2 cells with the learned potential PET-MAD, 64 runs (176 atoms): 2,266 to 5,828 s each on 4 vCPUs (AMD EPYC, Intel Xeon).", "r²SCAN relaxation, 126 runs (176 atoms): 113 to 816 s each on 16 vCPUs (AMD EPYC, Intel Xeon).", "HSE06 single point, 4 runs (176 atoms): 574 to 992 s each on 16 vCPUs (AMD EPYC, Intel Xeon).", "r²SCAN relaxation (176 atoms): 554 s on 16 vCPUs (AMD EPYC)."]}